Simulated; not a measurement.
{"formula": "ScTiNiIr", "space_group": "F-43m", "property": "magnetic ground state among collinear orders", "method": {"name": "r²SCAN", "program": "dft", "known_error": "On metals of V to Ni other than oxides and halides in our tests, it told rightly whether a magnet has a net moment or is an antiferromagnet in 82 of 96, made strong magnets' net moments 14% too large on average, and gave moments to 13 of 22 that have no magnetic order. Its competing phases and elements may have used any of our builds. Put on one zero, their energies agreed within 0.13 meV per atom in nine of ten, but about one magnetic run in fifty ended in another state."}, "notes": ["The moments are spins alone, and a site's is that within a sphere whose radius is about 0.4 of its atom's shortest bond.", "The values with spin–orbit coupling rest on a further run, with no atom moved and the spins started along c. All the others leave it out.", "Plain r²SCAN's moments in the antiferromagnetic metals that we tested were about right where the measured ones are large, but 1 to 2 μB too high where those are about 2 μB or less. Plain r²SCAN also gives moments, small or large, to many metals that have no magnetic order."], "caution": "Some of these results are doubtful; see the notes after them.", "values": {"magnetic_order": "antiferromagnetic", "kind_of_order_is_decided_in_this_method": true, "net_moment_μB_per_formula_unit": 0.0, "site_moments_μB": {"Ti": [0.07, -0.07], "Ni": [0.56, -0.56]}, "with_spin_orbit": {"sizes_of_spin_moments_μB": {"Ni": 0.57}}, "without_it_on_the_same_k_points": {"sizes_of_spin_moments_μB": {"Ni": 0.55}}, "list_of_orders": [{"order": "the ground state's order (spins opposed in half of the Ni–Ni pairs at 4.41 Å)", "energy_meV_per_magnetic_atom": -16.9}, {"order": "no moments", "energy_meV_per_magnetic_atom": 0}]}, "structure": {"cell": {"a": 6.241}, "sites": [["Sc", "4a", 0, 0, 0], ["Ti", "4b", 0.5, 0.5, 0.5], ["Ni", "4c", 0.25, 0.25, 0.25], ["Ir", "4d", 0.75, 0.75, 0.75]], "relaxed_in": "r²SCAN", "starting_structure": "a calculated one from the Alexandria database"}, "ground_state": {"method": "r²SCAN", "program": "dft", "energy_above_hull_meV_per_atom": 51}, "notes_on_the_results": {"notes": ["By their coarse meshes of k-points, the list's energies can be several meV off.", "Spins are opposed in half of the Ni–Ni pairs at 4.41 Å and in all at 6.24 Å. The spins form alternating (111) layers, 3.6 Å apart. Only some starts reach its moments, and DFT often gives such a metal moments that the real one lacks, so this one's may not be real.", "This is the lowest state found from six collinear starts. The list's distances and energies, per Ni, are from rougher runs with fewer k-points, on the structure relaxed from parallel spins. With the two compared states relaxed and with the full k-points, this state lies 18.0 meV per Ni below the state without moments."]}}